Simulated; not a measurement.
{"formula": "Ni5Ge2", "space_group": "P6_3cm", "property": "Bader charges", "method": {"name": "r²SCAN, with Bader's analysis of the density", "program": "our DFT code", "known_error": "In our tests on over 100 crystals, our DFT code's and VASP's mean charges of an element differed by 0.01 e in the median, and by about 0.3 e at most, in perchlorates, where our DFT code's match a calculation with all the electrons."}, "notes": ["Sites are numbered by element in the order of the structure's list, and are given only where an element's atoms differ by 0.05 e or more.", "A Bader charge is not an oxidation state: in a salt it's usually smaller, and in an alloy it also counts how the atoms share the space.", "Our own script averages the atoms' charges, and gives any maximum of the density on a bond between two like atoms of a non-metal or metalloid to those atoms.", "Electrons between the atoms, as in an electride, count as an atom's unless the density has a maximum there."], "values": {"mean_charges_e": {"Ni": -0.05, "Ge": 0.13}, "charges_of_unlike_sites_e": {"Ni1": -0.1, "Ni2": -0.06, "Ni3": -0.04, "Ni4": -0.13, "Ni5": 0.02, "Ni6": -0.05, "Ge1": 0.14, "Ge2": 0.17, "Ge3": 0.11}, "mean_basin_volumes_Å3": {"Ni": 10.9, "Ge": 12.8}}, "structure": {"cell": {"a": 6.738, "c": 12.265}, "sites": [["Ni", "2a", 0, 0, 0], ["Ni", "4b", "1/3", "2/3", 0.1438], ["Ni", "6c", 0.2741, 0, 0.173], ["Ni", "6c", 0.3081, 0, 0.3786], ["Ni", "6c", 0.3694, 0, 0.9769], ["Ni", "6c", 0.3724, 0, 0.7667], ["Ge", "2a", 0, 0, 0.2961], ["Ge", "4b", "1/3", "2/3", 0.3515], ["Ge", "6c", 0.3296, 0, 0.5717]], "relaxed_in": "r²SCAN", "starting_structure": "a calculated one from the Materials Project"}, "ground_state": {"method": "r²SCAN", "program": "our DFT code", "energy_above_hull_meV_per_atom": 15, "magnetic_order": "none"}, "run_times": {"this_property": ["Our DFT code, r²SCAN single point with Bader charges (42 atoms, 256 k-points): 2.4 min on 16 vCPUs (AMD EPYC)."]}}